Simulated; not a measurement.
{"formula": "Mn2Ir5SiB2", "space_group": "P4/mbm", "property": "magnetic ground state among collinear orders", "method": {"name": "r²SCAN", "program": "dft", "known_error": "On metals of V to Ni other than oxides and halides in our tests, it told rightly whether a magnet has a net moment or is an antiferromagnet in 82 of 96, made strong magnets' net moments 14% too large on average, and gave moments to 13 of 22 that have no magnetic order. Its competing phases and elements may have used any of our builds. Put on one zero, their energies agreed within 0.13 meV per atom in nine of ten, but about one magnetic run in fifty ended in another state."}, "notes": ["The moments are spins alone, and a site's is that within a sphere whose radius is about 0.4 of its atom's shortest bond.", "The values with spin–orbit coupling rest on a further run, with no atom moved and the spins started along c. All the others leave it out.", "Plain r²SCAN's moments in the antiferromagnetic metals that we tested were about right where the measured ones are large, but 1 to 2 μB too high where those are about 2 μB or less. Plain r²SCAN also gives moments, small or large, to many metals that have no magnetic order."], "caution": "Some of these results are doubtful; see the notes after them.", "structure": {"cell": {"a": 9.32, "c": 2.874}, "sites": [["Mn", "4g", 0.176, 0.676, 0], ["Ir", "2c", 0, 0.5, 0.5], ["Ir", "8j", 0.0715, 0.2086, 0.5], ["Si", "2a", 0, 0, 0], ["B", "4g", 0.3736, 0.8736, 0]], "relaxed_in": "r²SCAN", "starting_structure": "a calculated one from the Alexandria database"}, "values": {"magnetic_order": "antiferromagnetic", "kind_of_order_is_decided_in_this_method": true, "net_moment_μB_per_formula_unit": 0.0, "site_moments_μB": {"Mn": [4.05, -4.05]}, "with_spin_orbit": {"sizes_of_spin_moments_μB": {"Mn": 4.05}}, "without_it_on_the_same_k_points": {"sizes_of_spin_moments_μB": {"Mn": 4.05}}, "list_of_orders": [{"order": "the ground state's order (spins opposed in all of the Mn–Mn pairs at 2.89 Å, none at 4.63 Å, none at 4.86 Å and none at 6.87 Å)", "energy_meV_per_magnetic_atom": -100}, {"order": "spins opposed in all of the Mn–Mn pairs at 2.89 Å, none at 4.63 Å, half at 4.86 Å and all at 6.87 Å", "energy_meV_per_magnetic_atom": -45}, {"order": "spins opposed in none of the Mn–Mn pairs at 2.89 Å, all at 4.63 Å, half at 4.86 Å and all at 6.87 Å", "energy_meV_per_magnetic_atom": -34}, {"order": "spins opposed in none of the Mn–Mn pairs at 2.89 Å, none at 4.63 Å, all at 4.86 Å and none at 6.87 Å", "energy_meV_per_magnetic_atom": -29}, {"order": "parallel spins", "energy_meV_per_magnetic_atom": 0}]}, "ground_state": {"method": "r²SCAN", "program": "dft", "energy_above_hull_meV_per_atom": 0}, "notes_on_the_results": {"notes": ["By their coarse meshes of k-points, the list's energies can be several meV off.", "Spins are opposed in all of the Mn–Mn pairs at 2.87 Å. The spins form alternating (001) layers, 2.9 Å apart.", "This is the lowest state found from 11 collinear starts. The list's distances and energies, per Mn, are from rougher runs with fewer k-points, on the structure relaxed from parallel spins. With the two compared states relaxed and with the full k-points, this state lies 98 meV per Mn below parallel spins. The list leaves out further states, from −26 up."]}}